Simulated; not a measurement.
{"formula": "HfZr2FeCu2Al3", "space_group": "Amm2", "property": "plasma frequency and Fermi velocity", "method": {"name": "r²SCAN", "program": "The DFT code and BoltzTraP2 26.3.1", "known_error": "In our tests on 28 metals, its plasma frequencies missed the measured ones by 13% in the median and were mostly too high, most of all in the magnets Fe and FeSn, at 1.7 and 2.6 times the measured."}, "notes": ["BoltzTraP2 interpolated the bands from 813 irreducible k-points. The sums over the Fermi surface are at 300 K, without spin–orbit coupling. The plasma frequency is Drude's, unscreened. All electrons are taken to have one mean free path λ, which isn't calculated. Correlations that make electrons heavier are left out.", "These are the figures of the magnetic order that is given, and can change much with that order.", "The remaining notes are on the crystal's structure and ground state.", "r²SCAN puts the magnetic metals Cr, Fe and Co too low in energy beside many of their compounds, so one that has been made can seem unstable, most of all where that element is among its competing phases.", "A non-collinear magnetic order, of which none was calculated, may be lower.", "r²SCAN can give a metal moments that are too large, or that the real one lacks, and can choose the wrong order."], "structure": {"cell": {"a": 4.079, "b": 11.1, "c": 6.485}, "sites": [["Hf", "2a", 0, 0, 0], ["Zr", "4d", 0, 0.2054, 0.3839], ["Fe", "2a", 0, 0, 0.5971], ["Cu", "4e", 0.5, 0.1644, 0.0894], ["Al", "2b", 0.5, 0, 0.3497], ["Al", "4e", 0.5, 0.1216, 0.7113]], "relaxed_in": "r²SCAN", "starting_structure": "a calculated one from the Open Quantum Materials Database"}, "values": {"plasma_frequency_eV": 1.83, "rms_fermi_velocity_1e5_m_per_s": 1.65, "resistivity_times_mean_free_path_1e-16_ohm_m2": 26.8, "lowest_plasma_frequency_eV": 1.58, "highest_plasma_frequency_eV": 1.97, "resistivity_times_mean_free_path_along_best_axis_1e-16_ohm_m2": 21.7, "resistivity_times_mean_free_path_along_worst_axis_1e-16_ohm_m2": 33.3}, "ground_state": {"method": "r²SCAN", "program": "dft", "energy_above_hull_meV_per_atom": 64, "magnetic_order": "antiferromagnetic"}, "notes_on_the_results": {"notes": ["The plasma frequency is 1.97 eV along c, 1.92 along a and 1.58 along b, with a root mean square of 1.83. On their own k-mesh, these sums have 0.77 states per eV and atom at the Fermi level.", "The resistivity times λ is 21.7 × 10⁻¹⁶ Ω m² along c, 27.8 along a and 33.3 along b, with a harmonic mean of 26.8."]}, "run_times": {"this_property": ["r²SCAN single point with band energies, 8 runs (18 atoms, 360 k-points, spin-polarised): from 72 s (bands at 54 k-points) to 3.3 min (bands at 320 k-points) on 16 vCPUs, summing to 18 min.", "BoltzTraP2, band interpolation and Boltzmann transport, 4 runs (18 atoms, 20 bands): from 6 s (54 irreducible k-points) to 10 s (813 irreducible k-points) on 4 vCPUs (AMD EPYC), summing to 28 s.", "Together these used 4.7 vCPU-hours."]}}